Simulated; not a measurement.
{"formula": "GaVO4", "space_group": "Pnc2", "property": "electric field gradients and quadrupole couplings", "method": {"name": "r²SCAN", "program": "dft", "known_error": "In our tests on 74 crystals, 83 quadrupole couplings of various elements lay typically 10% from the measured ones, and within 25% four times in five, though small ones can be far off."}, "notes": ["The gradients are for atoms at rest. Vzz is the tensor's principal value of largest size. A coupling is the size of eQVzz/h, for the isotope's tabulated quadrupole moment Q (Stone, IAEA, INDC(NDS)-0833, 2021). A site's number counts its element's sites in the structure's order.", "The remaining notes are on the crystal's structure and ground state.", "In our tests on thirteen oxides of pentavalent V, the gap in r²SCAN was from 13% narrower than the measured one to 30% wider, and more often wider."], "caution": "Some of these results are doubtful; see the notes after them.", "structure": {"cell": {"a": 4.766, "b": 4.408, "c": 5.573}, "sites": [["Ga", "2a", 0, 0, 0], ["V", "2b", 0.5, 0, 0.3549], ["O", "4c", 0.1861, 0.2186, 0.2766], ["O", "4c", 0.3393, 0.7435, 0.5409]], "relaxed_in": "r²SCAN", "starting_structure": "a calculated one from the Alexandria database"}, "values": {"sites": {"Ga": {"Vzz_1e21_V_per_m2": -1.25, "asymmetry": 0.47, "Vzz_axis": "at 64° to its shortest bond (to O)", "isotope": "69Ga", "quadrupole_coupling_size_MHz": 5.17, "highest_NQR_line_MHz": 2.68}, "V": {"Vzz_1e21_V_per_m2": -6.42, "asymmetry": 0.99, "isotope": "51V", "quadrupole_coupling_size_MHz": 8.07, "highest_NQR_line_MHz": 1.55}, "O1": {"Vzz_1e21_V_per_m2": -6.86, "asymmetry": 0.75, "isotope": "17O", "quadrupole_coupling_size_MHz": 4.25, "highest_NQR_line_MHz": 1.17}, "O2": {"Vzz_1e21_V_per_m2": -3.59, "asymmetry": 0.6, "isotope": "17O", "quadrupole_coupling_size_MHz": 2.22, "highest_NQR_line_MHz": 0.629}}}, "ground_state": {"method": "r²SCAN", "program": "dft", "energy_above_hull_meV_per_atom": 43, "magnetic_order": "none"}, "notes_on_the_results": {"notes": ["By Löwdin's projections, Ga's p orbital along the axis of Vzz holds 0.44 electrons, and the two across it 0.42 each on average. These counts move charge from anions to cations, so they compare only between sites with like neighbours, and to about 0.03 electron. In our tests an imbalance of under 0.2 electron followed the gradient poorly.", "Where the asymmetry is near 1, Vzz's sign and axis say little.", "The remaining notes are on the crystal's structure and ground state.", "The crystal lies 43 meV per atom above another structure of this formula, one built by analogy with a form of InVO₄, in space group Cmcm."]}, "run_times": {"this_property": ["r²SCAN single point with electric field gradients (12 atoms, 336 k-points): 22 s on 4 vCPUs (AMD EPYC).", "r²SCAN single point (12 atoms, 336 k-points): 19 s on 4 vCPUs (AMD EPYC).", "Together these used 2.7 vCPU-minutes."]}}